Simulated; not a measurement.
{"subject": "Diffusion of Ga along the Σ5 (310)[001] symmetric tilt boundary of Ir (fcc)", "series": ["Solutes and the host's own atoms diffusing along the Σ5 (310)[001] symmetric tilt boundary of Ir (fcc), in which the moving element changes", "Diffusion of Ga along grain boundaries of Ir (fcc), in which the boundary changes", "Diffusion of Ga along the Σ5 (310)[001] symmetric tilt boundary of metals, in which the host changes"], "method": "Plane-wave PAW r²SCAN, at a cutoff of 570 eV, with no spin–orbit coupling, zero-point energy, tunnelling or entropy. The periodic cell has 176 sites and one defect, 9.8 Å from its images. Its size is fixed, as are the atoms at its second boundary, 13.8 Å away. The perfect crystal's cell has 108 sites, and meshes that are about as dense. A learned potential proposed the defect's forms and the hops between them, some of several atoms at once, within about 4.5 Å of the boundary. An optimiser of ours then relaxed on r²SCAN's forces the forms that might be lowest, and the forms and saddles of the lowest routes, aiming at 0.03 eV/Å, on 4 k-points and with a Gaussian smearing of 0.25 eV. Those runs had no spin. It passed by those of the host's hops that the potential, corrected by the case's DFT results, put about 0.3 eV or more under their route's top. Hops in which atoms pass from site to site in a ring round the cell were left out. Each relaxed hop was traced from end to end, in steps that move no atom by more than about 1 Å, so a short one may have no points but its ends and its top. No frequencies were calculated. Each energy is a single point on 23 k-points, with a search for lower electronic states, extrapolated from a smearing of 0.15 eV. There the program solves a few k-points and interpolates to the rest, and the search's trials take a coarser mesh. The other methods are such single points on r²SCAN's deciding structures, on 23 k-points, scaled to their own volume of Ir: PBEsol (330 eV, lengths × 0.9959) and RPBE (330 eV, lengths × 1.011). Lengths, charges and moments are r²SCAN's. A route is a chain of hops that carries Ga on without end, at least partly along the named direction, and its migration barrier is its highest point over that defect's lowest form. A guest and its vacancy or extra atom travel together, within about half the cell's width, so routes on which they part are left out. Each activation energy counts from the lowest state in its own cell, so where the boundary binds the mover it can have a higher one than the crystal and still carry more. An activation energy adds the cost of forming that defect from the lowest state of Ga in the same cell, with the host's atoms taken from or given to the perfect crystal.", "known_errors": "In random cases without a gap, a second search, twice as hard and on another potential, changed the easiest direction's value by 0.03 eV on average (2% of the mean value), and by over 0.1 eV in 4 of 32, and the other direction's by 0.02 eV on average (1% of the mean value), and by over 0.1 eV in 3 of 32. In tests, mostly of metals' grain boundaries, a new search in a cell of about twice the area changed the easiest direction's value by 0.15 eV on average (8% of the mean value), and by over 0.1 eV in 7 of 12, and the other direction's by 0.13 eV on average (6% of the mean value), and by over 0.1 eV in 3 of 11. One ordered boundary or interface at 0 K isn't a real one, which is more disordered and has many routes.", "lab_check": "This sort missed its lab check, of activation energies in metals. Differences between guests in one metal were off by 0.41 eV, or 148% of their measured size. Differences between metals' self-diffusion were off by 0.50 eV, or 54% of their measured size. Most guests' measurements are of the triple product, which includes segregation, and were compared with the route's top over the guest in the perfect crystal. The median of three of our higher-energy boundaries stood for a polycrystal. Each was taken in its easiest direction, though a real polycrystal needs the harder ones too.", "clean_boundary": {"method": "r²SCAN", "crystal": "fcc", "sigma": 5, "disorientation_deg": 36.87, "energy_J_m2": 1.66, "excess_volume_A": 0.41, "work_of_separation_J_m2": 5.01, "roomiest_hole_radius_A": 2.13, "roomiest_hole_radius_in_the_bulk_A": 1.92, "repeat_in_coincidence_cells": 1, "found_by": "A search of 1,660 trials on interatomic potentials, ranked by the learned PET-MAD, varied the grains' slide, the boundary's number of atoms and its repeat, at the crystal's composition. r²SCAN relaxed the lowest candidates, and this is the lowest of those that ended soundly, or the simplest that ties with it."}, "in_the_perfect_crystal": [{"defect": "Ga on a site", "searched": {"PET-MAD": {"starts": 5, "forms": 1}, "r²SCAN": {"forms": 1}}, "forms": [{"form": "A", "Ga": {"neighbours_A": {"Ir": [2.72, 2.72, 2.72, 2.72, 2.72, 2.72, 2.72, 2.72, 2.72, 2.72, 2.72, 2.72]}, "next_atom_beyond_those_A": 3.83, "Voronoi_volume_A3": 14.3, "from_the_nearest_Ir_site_A": 0.0, "Bader_charge_e": 0.93}, "over_the_lowest_form_eV": {"r²SCAN": 0.0}}], "lowest_form_over_the_lowest_state_of_Ga_here_eV": {"r²SCAN": 0.0, "PBEsol": 0.0, "RPBE": 0.0}}, {"defect": "Ga in place of Ir, with one Ir vacancy", "searched": {"PET-MAD": {"starts": 20, "forms": 5, "paths": 13}, "r²SCAN": {"forms": 3, "paths": 2}}, "forms": [{"form": "A", "Ga": {"neighbours_A": {"Ir": [2.63, 2.63, 2.63, 2.63, 2.71, 2.71, 2.82, 2.82, 2.82, 2.82, 2.89]}, "next_atom_beyond_those_A": 3.67, "Voronoi_volume_A3": 15.7, "from_the_nearest_Ir_site_A": 0.19, "Bader_charge_e": 0.88}, "emptiest_Ir_site_before_it_was_emptied": {"neighbours_A": {"Ir": [2.72, 2.72, 2.72, 2.72, 2.72, 2.72, 2.72, 2.72, 2.72, 2.72, 2.72, 2.72]}, "next_atom_beyond_those_A": 3.84, "Voronoi_volume_A3": 14.2}, "nearest_atom_to_that_site_now_A": 2.53, "Ga_to_that_A": 2.53, "over_the_lowest_form_eV": {"r²SCAN": 0.0}}, {"form": "B", "Ga": {"neighbours_A": {"Ir": [2.7, 2.7, 2.7, 2.7, 2.72, 2.72, 2.74, 2.74, 2.74, 2.74, 2.74, 2.79]}, "next_atom_beyond_those_A": 3.8, "Voronoi_volume_A3": 14.4, "from_the_nearest_Ir_site_A": 0.05, "Bader_charge_e": 0.94}, "emptiest_Ir_site_before_it_was_emptied": {"neighbours_A": {"Ir": [2.72, 2.72, 2.72, 2.72, 2.72, 2.72, 2.72, 2.72, 2.72, 2.72, 2.72, 2.72]}, "next_atom_beyond_those_A": 3.84, "Voronoi_volume_A3": 14.2}, "nearest_atom_to_that_site_now_A": 2.65, "Ga_to_that_A": 5.39, "over_the_lowest_form_eV": {"r²SCAN": 0.06}}], "lowest_form_over_the_lowest_state_of_Ga_here_eV": {"r²SCAN": 1.55, "PBEsol": 1.75, "RPBE": 1.43}, "main_hops": [{"hop": 1, "between_forms": ["A", "A"], "atoms_that_move_A": [["Ga", 2.33]], "Ga_at_the_top": {"neighbours_A": {"Ir": [2.43, 2.43, 2.43, 2.43]}, "next_atom_beyond_those_A": 3.01, "Voronoi_volume_A3": 17.6, "Bader_charge_e": 0.89}, "top_over_its_two_ends_eV": {"r²SCAN": [0.36, 0.36]}, "top_over_the_lowest_form_eV": {"r²SCAN": 0.36}}, {"hop": 2, "between_forms": ["A", "A"], "atoms_that_move_A": [["Ir", 2.7]], "Ir_at_the_top": {"neighbours_A": {"Ga": [2.42], "Ir": [2.47, 2.5, 2.58, 2.81, 2.81, 3.07, 3.07]}, "next_atom_beyond_those_A": 3.49, "Voronoi_volume_A3": 17.8, "Bader_charge_e": -0.08}, "top_over_its_two_ends_eV": {"r²SCAN": [2.41, 2.41]}, "top_over_the_lowest_form_eV": {"r²SCAN": 2.41}}], "lowest_route_in_any_direction": {"hops_in_a_repeat": 4, "repeat_A": 2.72, "highest_hop": 2, "migration_barrier_eV": {"r²SCAN": 2.41, "PBEsol": 2.54, "RPBE": 2.3}}}, {"defect": "Ga as an interstitial, or on a site beside an interstitial Ir atom", "not_calculated": "The learned potential put this defect's forms, and any routes that it found, over 1 eV above another's."}], "at_the_boundary": [{"defect": "Ga on a site", "searched": {"PET-MAD": {"starts": 23, "forms": 7}, "r²SCAN": {"forms": 3}}, "forms": [{"form": "A", "Ga": {"height_A": 1.84, "neighbours_A": {"Ir": [2.45, 2.57, 2.62, 2.62, 2.66, 2.68, 2.75, 2.75, 2.78, 2.79]}, "next_atom_beyond_those_A": 3.7, "Voronoi_volume_A3": 14.8, "from_the_nearest_Ir_site_A": 0.04, "Bader_charge_e": 0.86}, "over_the_lowest_form_eV": {"r²SCAN": 0.0}}], "lowest_form_over_the_lowest_state_of_Ga_here_eV": {"r²SCAN": 0.0, "PBEsol": 0.0, "RPBE": 0.0}}, {"defect": "Ga in place of Ir, with one Ir vacancy", "searched": {"PET-MAD": {"starts": 169, "forms": 193, "paths": 1264}, "r²SCAN": {"forms": 28, "paths": 18, "further_tops_looked_at": 35}}, "forms": [{"form": "A", "Ga": {"height_A": 1.97, "neighbours_A": {"Ir": [2.54, 2.54, 2.56, 2.56, 2.68, 2.71, 2.71, 2.86, 2.86]}, "next_atom_beyond_those_A": 3.57, "Voronoi_volume_A3": 16.2, "from_the_nearest_Ir_site_A": 0.16, "Bader_charge_e": 0.83}, "emptiest_Ir_site_before_it_was_emptied": {"height_A": 4.19, "neighbours_A": {"Ir": [2.68, 2.7, 2.7, 2.7, 2.7, 2.7, 2.71, 2.72, 2.72, 2.73, 2.75, 2.75]}, "next_atom_beyond_those_A": 3.76, "Voronoi_volume_A3": 14.1}, "nearest_atom_to_that_site_now_A": 2.52, "Ga_to_that_A": 2.52, "over_the_lowest_form_eV": {"r²SCAN": 0.0}}, {"form": "B", "Ga": {"height_A": 1.84, "neighbours_A": {"Ir": [2.44, 2.58, 2.59, 2.62, 2.64, 2.66, 2.74, 2.76, 2.81, 2.84]}, "next_atom_beyond_those_A": 3.68, "Voronoi_volume_A3": 14.8, "from_the_nearest_Ir_site_A": 0.05, "Bader_charge_e": 0.85}, "emptiest_Ir_site_before_it_was_emptied": {"height_A": 1.81, "neighbours_A": {"Ir": [2.5, 2.64, 2.65, 2.65, 2.67, 2.68, 2.71, 2.71, 2.74, 2.74]}, "next_atom_beyond_those_A": 3.69, "Voronoi_volume_A3": 14.9}, "nearest_atom_to_that_site_now_A": 2.29, "Ga_to_that_A": 3.82, "over_the_lowest_form_eV": {"r²SCAN": 0.37}}, {"form": "C", "Ga": {"height_A": 0.62, "neighbours_A": {"Ir": [2.54, 2.54, 2.61, 2.62, 2.62, 2.72, 2.93]}, "next_atom_beyond_those_A": 3.25, "Voronoi_volume_A3": 17.6, "from_the_nearest_Ir_site_A": 0.56, "Bader_charge_e": 0.71}, "emptiest_Ir_site_before_it_was_emptied": {"height_A": 1.81, "neighbours_A": {"Ir": [2.5, 2.64, 2.65, 2.65, 2.67, 2.68, 2.71, 2.71, 2.74, 2.74]}, "next_atom_beyond_those_A": 3.69, "Voronoi_volume_A3": 14.9}, "nearest_atom_to_that_site_now_A": 2.15, "Ga_to_that_A": 2.15, "over_the_lowest_form_eV": {"r²SCAN": 0.38}}, {"form": "D", "Ga": {"height_A": 1.81, "neighbours_A": {"Ir": [2.45, 2.56, 2.63, 2.64, 2.67, 2.7, 2.73, 2.76, 2.78, 2.79]}, "next_atom_beyond_those_A": 3.69, "Voronoi_volume_A3": 14.9, "from_the_nearest_Ir_site_A": 0.01, "Bader_charge_e": 0.85}, "emptiest_Ir_site_before_it_was_emptied": {"height_A": 1.09, "neighbours_A": {"Ir": [2.72, 2.72, 2.72, 2.74, 2.74, 2.74, 2.77, 2.77, 2.78, 2.78]}, "next_atom_beyond_those_A": 3.46, "Voronoi_volume_A3": 16.6}, "nearest_atom_to_that_site_now_A": 2.68, "Ga_to_that_A": 3.69, "over_the_lowest_form_eV": {"r²SCAN": 0.54}}, {"form": "E", "Ga": {"height_A": 1.15, "neighbours_A": {"Ir": [2.44, 2.46, 2.49, 2.6, 2.6, 2.69]}, "next_atom_beyond_those_A": 3.1, "Voronoi_volume_A3": 17.2, "from_the_nearest_Ir_site_A": 1.59, "Bader_charge_e": 0.78}, "emptiest_Ir_site_before_it_was_emptied": {"height_A": 1.81, "neighbours_A": {"Ir": [2.5, 2.64, 2.65, 2.65, 2.67, 2.68, 2.71, 2.71, 2.74, 2.74]}, "next_atom_beyond_those_A": 3.69, "Voronoi_volume_A3": 14.9}, "nearest_atom_to_that_site_now_A": 2.05, "Ga_to_that_A": 2.05, "host_atoms_well_off_their_sites": 1, "over_the_lowest_form_eV": {"r²SCAN": 0.69}}, {"form": "F", "Ga": {"height_A": 1.84, "neighbours_A": {"Ir": [2.45, 2.56, 2.59, 2.61, 2.65, 2.67, 2.75, 2.75, 2.78, 2.81]}, "next_atom_beyond_those_A": 3.68, "Voronoi_volume_A3": 14.7, "from_the_nearest_Ir_site_A": 0.04, "Bader_charge_e": 0.86}, "emptiest_Ir_site_before_it_was_emptied": {"height_A": 0.59, "neighbours_A": {"Ir": [2.5, 2.63, 2.63, 2.64, 2.66, 2.77, 2.77, 2.78, 2.78]}, "next_atom_beyond_those_A": 3.26, "Voronoi_volume_A3": 15.4}, "nearest_atom_to_that_site_now_A": 2.37, "Ga_to_that_A": 4.6, "over_the_lowest_form_eV": {"r²SCAN": 0.78}}], "lowest_form_over_the_lowest_state_of_Ga_here_eV": {"r²SCAN": 1.19, "PBEsol": 1.43, "RPBE": 1.13}, "main_hops": [{"hop": 1, "between_forms": ["B", "E"], "atoms_that_move_A": [["Ga", 2.03], ["Ir", 1.09]], "Ga_at_the_top": {"height_A": 1.52, "neighbours_A": {"Ir": [2.36, 2.4, 2.54, 2.66, 2.7, 2.79]}, "next_atom_beyond_those_A": 3.17, "Voronoi_volume_A3": 17.1, "Bader_charge_e": 0.79}, "top_over_its_two_ends_eV": {"r²SCAN": [0.57, 0.25]}, "top_over_the_lowest_form_eV": {"r²SCAN": 0.95}}, {"hop": 2, "between_forms": ["one that isn't listed", "one that isn't listed"], "atoms_that_move_A": [["Ir", 1.96]], "Ir_at_the_top": {"height_A": 0.15, "neighbours_A": {"Ir": [2.43, 2.52, 2.57, 2.69, 2.83, 2.91]}, "next_atom_beyond_those_A": 3.2, "Voronoi_volume_A3": 19.4, "Bader_charge_e": 0.02}, "top_over_the_lowest_form_eV": {"r²SCAN": 1.5}}, {"hop": 3, "between_forms": ["F", "B"], "atoms_that_move_A": [["Ir", 2.15]], "Ir_at_the_top": {"height_A": 0.53, "neighbours_A": {"Ir": [2.54, 2.57, 2.57]}, "next_atom_beyond_those_A": 2.85, "Voronoi_volume_A3": 19.4, "Bader_charge_e": 0.04}, "top_over_its_two_ends_eV": {"r²SCAN": [0.74, 1.15]}, "top_over_the_lowest_form_eV": {"r²SCAN": 1.52}}, {"hop": 4, "between_forms": ["one that isn't listed", "D"], "atoms_that_move_A": [["Ir", 1.98]], "Ir_at_the_top": {"height_A": 0.55, "neighbours_A": {"Ir": [2.47, 2.53, 2.58, 2.69, 2.71, 2.89, 3.04]}, "next_atom_beyond_those_A": 3.32, "Voronoi_volume_A3": 18.9, "Bader_charge_e": 0.02}, "top_over_the_lowest_form_eV": {"r²SCAN": 1.58}}, {"hop": 5, "between_forms": ["one that isn't listed", "one that isn't listed"], "atoms_that_move_A": [["Ir", 2.7]], "Ir_at_the_top": {"height_A": 1.76, "neighbours_A": {"Ir": [2.44, 2.54, 2.59, 2.76, 2.79, 2.87], "Ga": [2.67]}, "next_atom_beyond_those_A": 3.13, "Voronoi_volume_A3": 17.4, "Bader_charge_e": -0.04}, "top_over_the_lowest_form_eV": {"r²SCAN": 1.6}}, {"hop": 6, "between_forms": ["one that isn't listed", "one that isn't listed"], "atoms_that_move_A": [["Ir", 2.16]], "Ir_at_the_top": {"height_A": 0.51, "neighbours_A": {"Ir": [2.53, 2.54, 2.55, 2.73, 2.87]}, "next_atom_beyond_those_A": 3.21, "Voronoi_volume_A3": 19.1, "Bader_charge_e": 0.06}, "top_over_the_lowest_form_eV": {"r²SCAN": 1.65}}, {"hop": 7, "between_forms": ["C", "D"], "atoms_that_move_A": [["Ir", 2.77], ["Ga", 2.14]], "Ga_at_the_top": {"height_A": 1.86, "neighbours_A": {"Ir": [2.47, 2.55, 2.58, 2.62, 2.64, 2.66, 2.67, 2.76, 2.8, 2.84]}, "next_atom_beyond_those_A": 3.63, "Voronoi_volume_A3": 14.6, "Bader_charge_e": 0.84}, "top_over_its_two_ends_eV": {"r²SCAN": [1.3, 1.14]}, "top_over_the_lowest_form_eV": {"r²SCAN": 1.68}}], "lowest_route_along_[001]": {"hops_in_a_repeat": 12, "repeat_A": {"[001]": 3.85, "[1-30]": 0.0}, "highest_hop": 3, "migration_barrier_eV": {"r²SCAN": 1.52, "PBEsol": 1.47, "RPBE": 1.35}}, "lowest_route_along_[1-30]": {"hops_in_a_repeat": 24, "repeat_A": {"[001]": 0.0, "[1-30]": 6.08}, "highest_hop": 7, "migration_barrier_eV": {"r²SCAN": 1.68, "PBEsol": 1.66, "RPBE": 1.5}}}, {"defect": "Ga as an interstitial, or on a site beside an interstitial Ir atom", "searched": {"PET-MAD": {"starts": 143, "forms": 64, "paths": 1524}, "r²SCAN": {"forms": 18, "paths": 13, "further_tops_looked_at": 13}}, "forms": [{"form": "A", "Ga": {"height_A": 0.82, "neighbours_A": {"Ir": [2.39, 2.39, 2.47, 2.51, 2.53, 2.53, 2.61, 2.75]}, "next_atom_beyond_those_A": 3.23, "Voronoi_volume_A3": 13.8, "from_the_nearest_Ir_site_A": 1.59, "Bader_charge_e": 0.81}, "host_atoms_well_off_their_sites": 1, "over_the_lowest_form_eV": {"r²SCAN": 0.0}}, {"form": "B", "Ga": {"height_A": 1.36, "neighbours_A": {"Ir": [2.43, 2.45, 2.55, 2.56, 2.61, 2.69, 2.8, 2.94]}, "next_atom_beyond_those_A": 3.14, "Voronoi_volume_A3": 15.5, "from_the_nearest_Ir_site_A": 1.38, "Bader_charge_e": 0.82}, "Ir_atom_farthest_off_a_site": {"height_A": 1.2, "neighbours_A": {"Ir": [2.46, 2.54, 2.54, 2.56, 2.63, 2.79, 2.81, 3.03, 3.14], "Ga": [2.61]}, "next_atom_beyond_those_A": 3.46, "Voronoi_volume_A3": 15.1, "from_the_nearest_Ir_site_A": 1.52}, "Ga_to_that_A": 2.61, "host_atoms_well_off_their_sites": 3, "over_the_lowest_form_eV": {"r²SCAN": 0.51}}, {"form": "C", "Ga": {"height_A": 1.69, "neighbours_A": {"Ir": [2.43, 2.47, 2.52, 2.53, 2.55, 2.61, 2.77, 2.79, 2.92]}, "next_atom_beyond_those_A": 3.18, "Voronoi_volume_A3": 14.4, "from_the_nearest_Ir_site_A": 0.45, "Bader_charge_e": 0.88}, "Ir_atom_farthest_off_a_site": {"height_A": 0.24, "neighbours_A": {"Ir": [2.45, 2.53, 2.54, 2.58, 2.58, 2.63, 2.71, 2.85, 2.86, 2.88]}, "next_atom_beyond_those_A": 3.47, "Voronoi_volume_A3": 14.4, "from_the_nearest_Ir_site_A": 1.63}, "Ga_to_that_A": 4.19, "host_atoms_well_off_their_sites": 3, "over_the_lowest_form_eV": {"r²SCAN": 0.87}}, {"form": "D", "Ga": {"height_A": 0.16, "neighbours_A": {"Ir": [2.45, 2.47, 2.5, 2.74, 2.75, 2.83, 2.84, 2.86, 2.87, 2.88]}, "next_atom_beyond_those_A": 3.25, "Voronoi_volume_A3": 15.3, "from_the_nearest_Ir_site_A": 1.14, "Bader_charge_e": 0.87}, "Ir_atom_farthest_off_a_site": {"height_A": 1.14, "neighbours_A": {"Ga": [2.45], "Ir": [2.47, 2.58, 2.58, 2.64, 2.66, 2.74, 2.89, 2.98, 3.05]}, "next_atom_beyond_those_A": 3.47, "Voronoi_volume_A3": 14.9, "from_the_nearest_Ir_site_A": 1.57}, "Ga_to_that_A": 2.45, "host_atoms_well_off_their_sites": 3, "over_the_lowest_form_eV": {"r²SCAN": 0.92}}, {"form": "E", "Ga": {"height_A": 1.86, "neighbours_A": {"Ir": [2.47, 2.53, 2.59, 2.63, 2.64, 2.69, 2.76, 2.76, 2.79, 2.8]}, "next_atom_beyond_those_A": 3.71, "Voronoi_volume_A3": 14.8, "from_the_nearest_Ir_site_A": 0.14, "Bader_charge_e": 0.85}, "Ir_atom_farthest_off_a_site": {"height_A": 0.29, "neighbours_A": {"Ir": [2.4, 2.53, 2.54, 2.56, 2.56, 2.63, 2.68, 2.87, 2.91, 2.92]}, "next_atom_beyond_those_A": 3.4, "Voronoi_volume_A3": 14.2, "from_the_nearest_Ir_site_A": 1.72}, "Ga_to_that_A": 6.01, "host_atoms_well_off_their_sites": 3, "over_the_lowest_form_eV": {"r²SCAN": 1.05}}, {"form": "F", "Ga": {"height_A": 1.73, "neighbours_A": {"Ir": [2.51, 2.56, 2.72, 2.72, 2.73, 2.75, 2.75, 2.75, 2.76, 2.77]}, "next_atom_beyond_those_A": 3.66, "Voronoi_volume_A3": 15.5, "from_the_nearest_Ir_site_A": 0.09, "Bader_charge_e": 0.87}, "Ir_atom_farthest_off_a_site": {"height_A": 1.21, "neighbours_A": {"Ir": [2.48, 2.54, 2.56, 2.58, 2.62, 2.68, 2.79, 2.87, 2.9, 3.19]}, "next_atom_beyond_those_A": 3.52, "Voronoi_volume_A3": 15.3, "from_the_nearest_Ir_site_A": 1.47}, "Ga_to_that_A": 4.61, "host_atoms_well_off_their_sites": 4, "over_the_lowest_form_eV": {"r²SCAN": 1.1}}, {"form": "G", "Ga": {"height_A": 1.0, "neighbours_A": {"Ir": [2.6, 2.65, 2.71, 2.75, 2.8, 2.8, 2.81, 2.82, 2.83, 2.88]}, "next_atom_beyond_those_A": 3.41, "Voronoi_volume_A3": 16.6, "from_the_nearest_Ir_site_A": 0.1, "Bader_charge_e": 0.82}, "Ir_atom_farthest_off_a_site": {"height_A": 0.67, "neighbours_A": {"Ir": [2.39, 2.45, 2.47, 2.54, 2.59, 2.61, 2.63]}, "next_atom_beyond_those_A": 2.94, "Voronoi_volume_A3": 13.9, "from_the_nearest_Ir_site_A": 1.92}, "Ga_to_that_A": 4.38, "host_atoms_well_off_their_sites": 2, "over_the_lowest_form_eV": {"r²SCAN": 1.2}}], "lowest_form_over_the_lowest_state_of_Ga_here_eV": {"r²SCAN": 0.64, "PBEsol": 0.67, "RPBE": 0.62}, "main_hops": [{"hop": 1, "between_forms": ["C", "B"], "atoms_that_move_A": [["Ir", 1.32], ["Ir", 1.3], ["Ga", 1.08]], "Ga_at_the_top": {"height_A": 1.67, "neighbours_A": {"Ir": [2.42, 2.46, 2.51, 2.53, 2.54, 2.6, 2.8, 2.81, 2.98]}, "next_atom_beyond_those_A": 3.21, "Voronoi_volume_A3": 14.4, "Bader_charge_e": 0.87}, "top_over_its_two_ends_eV": {"r²SCAN": [0.23, 0.6]}, "top_over_the_lowest_form_eV": {"r²SCAN": 1.11}}, {"hop": 2, "between_forms": ["F", "E"], "atoms_that_move_A": [["Ir", 1.39], ["Ir", 1.3], ["Ir", 1.27], ["Ir", 0.89]], "Ir_at_the_top": {"height_A": 0.5, "neighbours_A": {"Ir": [2.55, 2.59, 2.63, 2.7, 2.75, 2.76, 3.0, 3.0, 3.03, 3.13, 3.14, 3.14, 3.19]}, "next_atom_beyond_those_A": 3.55, "Voronoi_volume_A3": 16.2, "Bader_charge_e": 0.04}, "top_over_its_two_ends_eV": {"r²SCAN": [0.43, 0.48]}, "top_over_the_lowest_form_eV": {"r²SCAN": 1.53}}, {"hop": 3, "between_forms": ["one that isn't listed", "one that isn't listed"], "atoms_that_move_A": [["Ir", 1.26], ["Ir", 0.92]], "Ir_at_the_top": {"height_A": 0.48, "neighbours_A": {"Ir": [2.63, 2.65, 2.69, 2.72, 2.74, 2.89, 3.0, 3.01, 3.02, 3.05, 3.14, 3.17, 3.21]}, "next_atom_beyond_those_A": 3.54, "Voronoi_volume_A3": 16.8, "Bader_charge_e": 0.05}, "top_over_the_lowest_form_eV": {"r²SCAN": 1.61}}, {"hop": 4, "between_forms": ["G", "D"], "atoms_that_move_A": [["Ir", 1.62], ["Ir", 1.45], ["Ir", 1.31], ["Ga", 1.09], ["Ir", 0.82]], "Ga_at_the_top": {"height_A": 0.97, "neighbours_A": {"Ir": [2.6, 2.65, 2.67, 2.67, 2.72, 2.79, 2.79, 2.81, 2.87, 2.9]}, "next_atom_beyond_those_A": 3.38, "Voronoi_volume_A3": 16.2, "Bader_charge_e": 0.84}, "top_over_its_two_ends_eV": {"r²SCAN": [0.45, 0.74]}, "top_over_the_lowest_form_eV": {"r²SCAN": 1.66}}], "lowest_route_along_[001]": {"hops_in_a_repeat": 10, "repeat_A": {"[001]": 3.84, "[1-30]": 0.0}, "highest_hop": 2, "migration_barrier_eV": {"r²SCAN": 1.53, "PBEsol": 1.53, "RPBE": 1.33}}, "lowest_route_along_[1-30]": {"hops_in_a_repeat": 14, "repeat_A": {"[001]": 0.0, "[1-30]": 6.08}, "highest_hop": 4, "migration_barrier_eV": {"r²SCAN": 1.66, "PBEsol": 1.6, "RPBE": 1.38}}}], "result": {"in the perfect crystal": {"carried_in_r²SCAN_by": "Ga in place of Ir, with one Ir vacancy", "activation_energy_eV": {"r²SCAN": 3.95, "PBEsol": 4.29, "RPBE": 3.73}}, "along [001]": {"carried_in_r²SCAN_by": "Ga as an interstitial, or on a site beside an interstitial Ir atom", "activation_energy_eV": {"r²SCAN": 2.17, "PBEsol": 2.21, "RPBE": 1.96}}, "along [1-30]": {"carried_in_r²SCAN_by": "Ga as an interstitial, or on a site beside an interstitial Ir atom", "activation_energy_eV": {"r²SCAN": 2.3, "PBEsol": 2.27, "RPBE": 2.0}}, "segregation_energy_eV_negative_if_bound": {"r²SCAN": -0.43, "PBEsol": -0.47, "RPBE": -0.4}, "easiest_top_over_the_lowest_state_in_the_perfect_crystal_eV": {"r²SCAN": 1.74, "PBEsol": 1.74, "RPBE": 1.56}, "easiest_direction_less_the_perfect_crystal_eV": {"r²SCAN": -1.78, "PBEsol": -2.09, "RPBE": -1.77}, "agreement": "The methods agree on the sign. In r²SCAN, PBEsol and RPBE the activation energy is lower along the boundary. They span 0.32 eV, or 15% of the largest.", "with_the_segregation_energy_counted": {"about": "That difference plus the segregation energy is the change in the activation energy of the flux of Ga, while it's dilute and in equilibrium with the perfect crystal. A strongly bound one soon fills its sites, and then gains less.", "easiest_direction_less_the_perfect_crystal_eV": {"r²SCAN": -2.21, "PBEsol": -2.55, "RPBE": -2.17}, "agreement": "The methods agree on the sign. In r²SCAN, PBEsol and RPBE that flux has a lower activation energy along the boundary. They span 0.38 eV, or 15% of the largest."}, "log10_rates": {"about": "The common logarithm of (kT/h) exp(−E/kT), per second, with that activation energy as E. The prefactor is assumed, and entropies and correlation are left out, so it may be off by a few powers of ten.", "at_100_C": {"easiest direction": {"r²SCAN": -16.4, "PBEsol": -17.0, "RPBE": -13.6, "spread": 3.4}, "perfect crystal": {"r²SCAN": -40.5, "PBEsol": -45.1, "RPBE": -37.5, "spread": 7.6}}, "at_400_C": {"easiest direction": {"r²SCAN": -3.1, "PBEsol": -3.4, "RPBE": -1.5, "spread": 1.9}, "perfect crystal": {"r²SCAN": -16.4, "PBEsol": -19.0, "RPBE": -14.8, "spread": 4.2}}}}, "structures": {"of": "Ga as an interstitial, or on a site beside an interstitial Ir atom, at the boundary, relaxed in r²SCAN", "cell_A": [[7.69, 6.0794, 0.0], [-7.69, 6.0794, 0.0], [0.0, 0.0, 27.5599]], "boundary_at_z_A": 13.78, "symbols": "Ir Ir Ir Ir Ir Ir Ir Ir Ir Ir Ir Ir Ir Ir Ir Ir Ir Ir Ir Ir Ir Ir Ir Ir Ir Ir Ir Ir Ir Ir Ir Ir Ir Ir Ir Ir Ir Ir Ir Ir Ir Ir Ir Ir Ir Ir Ir Ir Ir Ir Ir Ir Ir Ir Ir Ir Ir Ir Ir Ir Ir Ir Ir Ir Ir Ir Ir Ir Ir Ir Ir Ir Ir Ir Ir Ir Ir Ir Ir Ir Ir Ir Ir Ir Ir Ir Ir Ir Ir Ir Ir Ir Ir Ir Ir Ir Ir Ir Ir Ir Ir Ir Ir Ir Ir Ir Ir Ir Ir Ir Ir Ir Ir Ir Ir Ir Ir Ir Ir Ir Ir Ir Ir Ir Ir Ir Ir Ir Ir Ir Ir Ir Ir Ir Ir Ir Ir Ir Ir Ir Ir Ir Ir Ir Ir Ir Ir Ir Ir Ir Ir Ir Ir Ir Ir Ir Ir Ir Ir Ir Ir Ir Ir Ir Ir Ir Ir Ir Ir Ir Ir Ir Ir Ir Ir Ir Ga", "lowest_form_A": [[-0.96, 8.61, 0.59], [-2.88, 6.67, 1.09], [-0.96, 10.94, 1.81], [-0.96, 7.9, 25.75], [-2.88, 9.71, 26.47], [-0.96, 11.64, 26.97], [2.88, 2.53, 0.59], [0.96, 0.59, 1.09], [2.88, 4.87, 1.81], [2.88, 1.83, 25.75], [0.96, 3.63, 26.47], [2.88, 5.57, 26.97], [2.88, 8.61, 0.59], [0.96, 6.67, 1.09], [2.88, 10.94, 1.81], [2.88, 7.9, 25.75], [0.96, 9.71, 26.47], [2.88, 11.64, 26.97], [6.73, 8.61, 0.59], [4.81, 6.67, 1.09], [6.73, 10.94, 1.81], [6.73, 7.9, 25.75], [4.81, 9.71, 26.47], [6.73, 11.64, 26.97], [-2.88, 9.1, 2.31], [-0.96, 7.3, 2.9], [-2.89, 11.53, 3.53], [-0.96, 9.71, 4.17], [-2.88, 7.9, 4.74], [-0.97, 12.15, 5.34], [-2.89, 10.33, 5.96], [-0.95, 8.49, 6.58], [-2.87, 6.7, 7.16], [-0.97, 10.93, 7.78], [-2.91, 9.11, 8.37], [-0.96, 7.29, 8.98], [-2.91, 11.56, 9.58], [-1.01, 9.71, 10.16], [-2.9, 7.86, 10.83], [-0.96, 6.1, 11.39], [-2.89, 10.28, 11.94], [-0.97, 8.49, 12.65], [-2.86, 6.59, 13.19], [-2.88, 9.61, 14.37], [-0.97, 11.57, 14.94], [-2.89, 7.28, 15.62], [-0.99, 9.13, 16.15], [-2.89, 10.92, 16.72], [-0.96, 6.7, 17.35], [-2.89, 8.52, 17.99], [-0.97, 10.33, 18.56], [-2.9, 6.08, 19.18], [-0.96, 7.9, 19.77], [-2.88, 9.74, 20.4], [-0.96, 11.53, 20.97], [-2.88, 7.3, 21.6], [-0.96, 9.11, 22.22], [-2.88, 10.94, 22.82], [-0.96, 6.68, 23.38], [-2.88, 8.49, 24.03], [-0.96, 10.34, 24.66], [-2.88, 12.14, 25.25], [0.96, 3.02, 2.31], [2.88, 1.22, 2.91], [0.96, 5.45, 3.53], [2.88, 3.63, 4.17], [0.96, 1.82, 4.74], [2.88, 6.07, 5.34], [0.96, 4.25, 5.96], [2.88, 2.41, 6.56], [0.94, 0.62, 7.16], [2.88, 4.85, 7.78], [0.98, 3.03, 8.37], [2.88, 1.2, 8.98], [0.98, 5.48, 9.58], [2.88, 3.64, 10.21], [0.97, 1.78, 10.82], [2.88, 0.04, 11.41], [0.96, 4.2, 11.94], [2.88, 2.44, 12.67], [0.94, 0.51, 13.19], [0.96, 3.53, 14.37], [2.88, 5.38, 14.89], [0.96, 1.2, 15.62], [2.88, 3.03, 16.12], [0.96, 4.84, 16.72], [2.88, 0.62, 17.39], [0.96, 2.44, 17.99], [2.88, 4.25, 18.56], [0.97, -0.0, 19.18], [2.88, 1.82, 19.8], [0.96, 3.66, 20.4], [2.88, 5.45, 20.97], [0.96, 1.22, 21.6], [2.88, 3.03, 22.22], [0.96, 4.86, 22.82], [2.88, 0.6, 23.39], [0.96, 2.41, 24.03], [2.88, 4.26, 24.65], [0.96, 6.06, 25.25], [0.96, 9.1, 2.31], [2.88, 7.3, 2.91], [0.96, 11.53, 3.53], [2.88, 9.71, 4.18], [0.96, 7.9, 4.74], [2.88, 12.14, 5.35], [0.96, 10.33, 5.96], [2.88, 8.49, 6.59], [0.96, 6.69, 7.16], [2.88, 10.94, 7.76], [0.97, 9.12, 8.41], [2.88, 7.3, 9.04], [0.96, 11.54, 9.55], [2.88, 9.74, 10.23], [0.96, 7.89, 10.85], [2.88, 6.11, 11.48], [0.74, 10.34, 11.92], [2.88, 7.81, 13.87], [0.82, 6.45, 13.19], [0.85, 9.65, 14.4], [2.88, 11.65, 14.93], [0.94, 7.3, 15.58], [2.88, 9.17, 16.14], [0.96, 10.94, 16.75], [2.88, 6.7, 17.35], [0.96, 8.52, 17.99], [2.88, 10.33, 18.58], [0.96, 6.08, 19.15], [2.88, 7.89, 19.78], [0.96, 9.74, 20.4], [2.88, 11.54, 21.0], [0.96, 7.29, 21.6], [2.88, 9.11, 22.21], [0.96, 10.94, 22.82], [2.88, 6.68, 23.38], [0.96, 8.49, 24.03], [2.88, 10.34, 24.65], [0.96, 12.14, 25.25], [4.81, 9.1, 2.31], [6.73, 7.3, 2.9], [4.81, 11.53, 3.53], [6.73, 9.71, 4.17], [4.8, 7.9, 4.74], [6.73, 12.15, 5.34], [4.81, 10.33, 5.96], [6.72, 8.49, 6.58], [4.8, 6.69, 7.16], [6.74, 10.93, 7.78], [4.79, 9.12, 8.42], [6.72, 7.29, 8.98], [4.8, 11.54, 9.55], [6.77, 9.71, 10.16], [4.79, 7.89, 10.85], [6.72, 6.1, 11.39], [5.01, 10.34, 11.92], [6.74, 8.49, 12.65], [4.94, 6.45, 13.19], [4.91, 9.65, 14.4], [6.73, 11.57, 14.93], [4.82, 7.3, 15.58], [6.75, 9.13, 16.15], [4.8, 10.94, 16.74], [6.73, 6.7, 17.34], [4.8, 8.52, 17.99], [6.73, 10.33, 18.56], [4.8, 6.08, 19.15], [6.72, 7.89, 19.77], [4.8, 9.74, 20.4], [6.73, 11.54, 20.97], [4.8, 7.29, 21.6], [6.73, 9.11, 22.22], [4.8, 10.94, 22.82], [6.73, 6.68, 23.38], [4.81, 8.49, 24.03], [6.73, 10.34, 24.66], [4.81, 12.14, 25.25], [2.88, -2.06, 12.96]], "top_of_the_easiest_route_A": [[-0.96, 8.61, 0.59], [-2.88, 6.67, 1.09], [-0.96, 10.94, 1.81], [-0.96, 7.9, 25.75], [-2.88, 9.71, 26.47], [-0.96, 11.64, 26.97], [2.88, 2.53, 0.59], [0.96, 0.59, 1.09], [2.88, 4.87, 1.81], [2.88, 1.83, 25.75], [0.96, 3.63, 26.47], [2.88, 5.57, 26.97], [2.88, 8.61, 0.59], [0.96, 6.67, 1.09], [2.88, 10.94, 1.81], [2.88, 7.9, 25.75], [0.96, 9.71, 26.47], [2.88, 11.64, 26.97], [6.73, 8.61, 0.59], [4.81, 6.67, 1.09], [6.73, 10.94, 1.81], [6.73, 7.9, 25.75], [4.81, 9.71, 26.47], [6.73, 11.64, 26.97], [-2.88, 9.1, 2.31], [-0.96, 7.3, 2.9], [-2.88, 11.54, 3.53], [-0.96, 9.72, 4.17], [-2.88, 7.91, 4.75], [-0.96, 12.16, 5.35], [-2.88, 10.35, 5.96], [-0.95, 8.51, 6.56], [-2.88, 6.72, 7.18], [-0.96, 10.95, 7.79], [-2.86, 9.15, 8.38], [-0.94, 7.31, 8.98], [-2.87, 11.6, 9.61], [-0.94, 9.73, 10.21], [-2.86, 7.88, 10.79], [-0.96, 6.16, 11.37], [-2.87, 10.26, 11.92], [-0.94, 8.52, 12.65], [-2.91, 6.65, 13.18], [-2.89, 9.52, 14.37], [-1.0, 11.46, 14.9], [6.73, 7.82, 13.89], [-0.98, 9.1, 16.17], [-2.9, 10.86, 16.71], [-0.97, 6.66, 17.35], [-2.9, 8.48, 18.0], [-0.98, 10.3, 18.56], [-2.88, 6.06, 19.17], [-0.98, 7.88, 19.79], [-2.9, 9.72, 20.4], [-0.96, 11.52, 20.96], [-2.89, 7.28, 21.61], [-0.97, 9.1, 22.22], [-2.89, 10.93, 22.8], [-0.97, 6.67, 23.39], [-2.89, 8.49, 24.03], [-0.96, 10.34, 24.65], [-2.88, 12.13, 25.24], [0.96, 3.02, 2.31], [2.88, 1.23, 2.9], [0.97, 5.46, 3.53], [2.89, 3.64, 4.17], [0.96, 1.83, 4.74], [2.89, 6.08, 5.34], [0.97, 4.27, 5.96], [2.88, 2.44, 6.57], [0.95, 0.63, 7.16], [2.9, 4.88, 7.78], [0.97, 3.06, 8.38], [2.88, 1.23, 8.96], [0.98, 5.5, 9.55], [2.91, 3.65, 10.17], [0.94, 1.82, 10.81], [2.87, 0.14, 11.33], [1.07, 4.24, 11.89], [2.86, 2.46, 12.64], [1.09, 0.43, 13.17], [1.0, 3.59, 14.34], [2.87, 5.46, 14.92], [0.98, 1.2, 15.57], [2.85, 3.05, 16.13], [0.93, 4.85, 16.73], [2.88, 0.59, 17.31], [0.97, 2.41, 18.0], [2.87, 4.23, 18.55], [0.95, -0.02, 19.17], [2.88, 1.79, 19.78], [0.95, 3.64, 20.4], [2.87, 5.44, 20.96], [0.95, 1.2, 21.6], [2.88, 3.02, 22.21], [0.96, 4.85, 22.82], [2.88, 0.59, 23.39], [0.96, 2.4, 24.03], [2.88, 4.26, 24.66], [0.96, 6.05, 25.25], [0.96, 9.1, 2.3], [2.89, 7.31, 2.91], [0.96, 11.54, 3.53], [2.88, 9.72, 4.18], [0.97, 7.91, 4.74], [2.88, 12.16, 5.35], [0.96, 10.34, 5.96], [2.9, 8.5, 6.59], [0.98, 6.72, 7.16], [2.88, 10.94, 7.76], [0.95, 9.12, 8.38], [2.91, 7.32, 9.04], [0.95, 11.56, 9.56], [2.86, 9.75, 10.12], [1.02, 7.88, 10.9], [2.88, 6.09, 11.45], [0.98, 10.3, 11.97], [2.83, 8.14, 13.28], [0.86, 6.47, 13.19], [0.87, 9.63, 14.39], [2.88, 11.47, 14.81], [0.9, 7.26, 15.59], [2.79, 9.09, 16.13], [0.96, 10.92, 16.72], [2.86, 6.67, 17.35], [0.93, 8.49, 18.0], [2.87, 10.31, 18.56], [0.95, 6.05, 19.19], [2.87, 7.88, 19.78], [0.95, 9.72, 20.4], [2.88, 11.52, 20.98], [0.96, 7.29, 21.6], [2.88, 9.1, 22.22], [0.96, 10.93, 22.82], [2.88, 6.67, 23.38], [0.96, 8.48, 24.03], [2.88, 10.34, 24.66], [0.96, 12.14, 25.25], [4.81, 9.1, 2.31], [6.73, 7.31, 2.91], [4.81, 11.53, 3.54], [6.73, 9.72, 4.18], [4.81, 7.91, 4.75], [6.74, 12.16, 5.34], [4.81, 10.34, 5.97], [6.73, 8.5, 6.59], [4.81, 6.71, 7.17], [6.74, 10.96, 7.76], [4.82, 9.14, 8.44], [6.71, 7.32, 9.05], [4.81, 11.54, 9.58], [6.77, 9.76, 10.14], [4.83, 7.99, 11.01], [6.75, 6.08, 11.46], [3.87, 10.3, 12.39], [6.33, 9.96, 12.64], [4.75, 6.35, 13.2], [4.78, 9.58, 14.59], [6.69, 11.49, 14.85], [4.8, 7.22, 15.62], [6.77, 9.12, 16.19], [4.79, 10.91, 16.79], [6.73, 6.66, 17.36], [4.79, 8.49, 17.99], [6.72, 10.31, 18.59], [4.79, 6.07, 19.14], [6.72, 7.88, 19.78], [4.8, 9.72, 20.4], [6.72, 11.53, 21.0], [4.8, 7.28, 21.6], [6.72, 9.1, 22.22], [4.8, 10.94, 22.82], [6.72, 6.67, 23.38], [4.8, 8.48, 24.02], [6.73, 10.34, 24.66], [4.8, 12.13, 25.25], [-2.89, 7.25, 15.58]]}, "run_times": ["search for forms and paths on the learned potential PET-MAD, 27 runs (107 to 177 atoms): 2 to 2,325 s each on 8 vCPUs (AMD EPYC, AMD EPYC 9755, Intel Xeon).", "search for forms and paths on the learned potential PET-MAD, 3 runs (175 to 177 atoms): 95 to 16,148 s each on 16 vCPUs (AMD EPYC, AMD EPYC 9755).", "force constants on the learned potential PET-MAD, from which DFT's optimiser starts, 33 runs (175 to 177 atoms): 51 to 391 s each on 8 vCPUs (AMD EPYC, AMD EPYC 9755, Intel Xeon).", "r²SCAN relaxations of forms, paths and saddles in the DFT code, 38 runs (175 to 177 atoms): 15 to 208 s each on one H100.", "r²SCAN single point, with a search for lower electronic states, in the DFT code, 30 runs (107 to 177 atoms): 40 to 98 s each on one H100.", "PBEsol stresses of the perfect crystal, for its lattice, in the DFT code (1 atoms): 5 s on 16 vCPUs (AMD EPYC).", "PBEsol single point, with a search for lower electronic states, in the DFT code, 10 runs (175 to 177 atoms): 27 to 43 s each on one H100.", "RPBE stresses of the perfect crystal, for its lattice, in the DFT code (1 atoms): 5 s on 16 vCPUs (AMD EPYC).", "RPBE single point, with a search for lower electronic states, in the DFT code, 10 runs (175 to 177 atoms): 27 to 38 s each on one H100.", "r²SCAN single point, with a search for lower electronic states, in the DFT code, 2 runs (108 to 176 atoms): 49 to 62 s each on one H200.", "PBEsol single point, with a search for lower electronic states, in the DFT code (176 atoms): 26 s on one H200.", "RPBE single point, with a search for lower electronic states, in the DFT code (176 atoms): 26 s on one H200.", "r²SCAN relaxations of forms, paths and saddles in the DFT code, 6 runs (107 to 108 atoms): 390 to 1,329 s each on 8 vCPUs (AMD EPYC 9755).", "PBEsol single point, with a search for lower electronic states, in the DFT code, 4 runs (107 to 108 atoms): 207 to 266 s each on 8 vCPUs (AMD EPYC, AMD EPYC 9755).", "RPBE single point, with a search for lower electronic states, in the DFT code, 4 runs (107 to 108 atoms): 237 to 284 s each on 8 vCPUs (AMD EPYC, AMD EPYC 9755)."]}